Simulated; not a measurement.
{"formula": "Ba2NbVO6", "space_group": "I4/mmm", "property": "altermagnetism and spin splitting", "method": {"name": "r²SCAN+U (U = 1 eV on V)", "program": "dft", "known_error": "Its classing of a given order agreed with a second analysis for all 137 antiferromagnets in our tests, so it is as sure as the calculated order and structure."}, "notes": ["The remaining notes are on the crystal's structure and ground state.", "In our tests on oxides, the gap in r²SCAN with a U missed measured ones by 0.5 eV on average, and was about as often too wide as too narrow.", "r²SCAN+U can choose the wrong magnetic order, or give one to a crystal that really has none."], "caution": "The crystal's structure or ground state is in some doubt; see the notes after the results.", "structure": {"cell": {"a": 5.687, "c": 8.216}, "sites": [["Ba", "4d", 0, 0.5, 0.25], ["Nb", "2a", 0, 0, 0], ["V", "2b", 0, 0, 0.5], ["O", "4e", 0, 0, 0.2429], ["O", "8h", 0.2498, 0.2498, 0]], "relaxed_in": "r²SCAN+U (U = 1 eV on V)", "starting_structure": "a calculated one from the Materials Project"}, "values": {"is_altermagnet": false, "largest_spin_moment_within_a_sphere_μB": 1.49}, "ground_state": {"method": "r²SCAN+U", "program": "dft", "energy_above_hull_meV_per_atom": 0, "magnetic_order": "antiferromagnetic"}, "notes_on_the_results": {"notes": ["In the calculated order, spins are parallel out to 5.69 Å, and opposed in all of the V–V pairs at 5.75 Å and in none at 8.04 Å. The real crystal's pattern can be another.", "It isn't an altermagnet, since a translation takes one spin's atoms to the other's, which makes the two spins' bands the same at every k-point. None of the orders that were searched is one.", "The remaining notes are on the crystal's structure and ground state.", "The lowest calculated mixture of competing phases rests on the fitted energy of V, with which that metal's compounds are usually off by 0.1 eV for each of its atoms, and seldom by over 0.3. Alloys and other metal-rich compounds of V are left out in r²SCAN+U, and one of them might lower the mixture."]}}